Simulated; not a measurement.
{"what": "The passage of one Ni atom through monolayer 1H-MoTe₂ with one Te vacancy in the upper face.", "series": ["Metals through monolayer 1H-MoTe₂ with one Te vacancy in the upper face (the metal changes)", "Ni through openings in monolayer 1H-MoTe₂ (the opening changes)", "Ni through sheets with one chalcogen vacancy in the upper face (the sheet changes)"], "method": "Plane-wave PAW DFT in our DFT code, with a smooth cutoff about 480 eV, Gaussian smearing of 0.01 eV, a dipole correction and a search for lower electronic states at each minimum and top. Structures, and every value that names no other method, are from r²SCAN+rVV10 on Γ alone, at its own lattice constant. The values of HSE06+rVV10, rev-vdW-DF2, RPBE are single points at those structures, and not their own minima or saddles. HSE06's rVV10 has our DFT code's own fitted damping. RPBE has no dispersion. Each value under energies includes the change that r²SCAN+rVV10 gave on a Γ-centred 3×3 k-mesh. The periodic cell is neutral, with one guest, and the sheet free-standing, with no substrate, metal film or field. Energies are static, with no zero-point or thermal terms, and with collinear spin and no spin–orbit coupling.", "search": "The learned potential PET-MAD-S 1.6 proposed the structures: it dropped the atom on up to ten spots of each face (or of one, where they're alike) and put it at 16 random places in the sheet, all within 2.6 Å of the defect's middle, and relaxed 10 ways through, of which 1 had its minima relaxed in DFT. The minima and tops given here were then relaxed in r²SCAN+rVV10, with every atom free and the cell fixed, the tops by a climbing elastic band. The atom was also dropped into the widest channel, and straight over the potential's best landing, in r²SCAN+rVV10 itself. The path is the lowest over all those hops, which may be joined through copies by symmetry. Hops that looked far lower than the highest weren't climbed. No path was tried on which the atom stays behind in place of one of the sheet's, so a lower route may exist. The landings and the path were chosen on the coarser k-mesh. In choosing the deepest minimum, one more within 0.15 eV of the lowest was also compared on the finer one.", "lab_check": "The barriers are unchecked, as we found no measured one for a metal's passage through a known opening. Against related measurements, mostly on supported sheets or bulk crystals, r²SCAN+rVV10 missed two of our marks. Taking a top under the free atom's energy plus 0.3 eV as passable, it gave 4 of 5 reported outcomes (3 of them inferred with DFT's help), but not the only one that was blocked, Au at bilayer silica. For K on graphene it gave a binding 46% (0.46 eV) stronger, and a height just over 7% lower, than those on graphite, against marks of 25% and 7%. It met our marks on 6 bond lengths in graphene's holes (1.2% off on average; 4 are EXAFS fits of N-doped carbon powders) and on adatoms' sites and magnetism (5 of 6 right, but not Co's site).", "known_errors": "The search can miss a lower path or minimum. A second one, with other random starts and twice the effort, moved 5 of 58 random cases' barriers by over 0.1 eV: one down by 0.4 eV (53%), and four up by 8 to 14%. Another learned potential led DFT to a barrier over 0.1 eV lower in 2 of 27 (by 4 to 5%), and to such a deeper minimum in 1 of 28 (by 7% of its binding). Cells about twice as large moved 10 barriers by 0.05 eV on average (1.5% of their mean, but 45% of the smallest), and their binding energies by up to 7%, though the cases that depend most on the k-mesh weren't among them. In 4 cases VASP, on the same structures, differed by up to 0.02 eV in the barrier (at most 8%) and up to 0.13 eV in the binding energy (29% of that one).", "definitions": "A minimum counts if the guest has pulled none of the sheet's atoms from its place and lies within 3.4 Å of the defect's axis, or else only where no other was found. A landing is the lowest such one that an atom dropped from that side relaxed into, which can lie within the sheet, or at which the proposed paths stopped at over 2.3 Å from the middle on that side, if the way from there has the same top. A barrier is the path's top over that landing, so it leaves out the energy to get away again afterwards. The binding energy is the free atom's and the empty sheet's, less that of the deepest minimum that counts, which needn't lie on the path. A height is over the sheet's middle plane, as that lies about the atom. The solid metal is fcc Ni.", "empty_sheet": {"cell": "Mo21Te41", "unstrained_lattice_constant_A": 3.54, "faces_are_alike": false, "widest_straight_channel_radius_to_the_nuclei_A": 1.93, "cell_moment_muB": {"r²SCAN+rVV10": 0.0, "HSE06+rVV10": 0.0, "rev-vdW-DF2": 0.0, "RPBE": 0.0}, "highest_filled_and_lowest_empty_level_from_the_upper_vacuum_eV": {"r²SCAN+rVV10": [-5.1, -4.12], "HSE06+rVV10": [-5.35, -3.97]}, "about": "This is the lowest form that was found from starts near the plain cut. One whose atoms have hopped to other sites could be lower.", "largest_move_as_the_opening_relaxed_A": 0.22}, "free_atom_moment_muB": {"r²SCAN+rVV10": 2.0, "HSE06+rVV10": 2.0, "rev-vdW-DF2": 2.0, "RPBE": 2.0}, "energies": {"barrier_from_above_eV": {"r²SCAN+rVV10": 0.76, "HSE06+rVV10": 0.87, "rev-vdW-DF2": 0.88, "RPBE": 0.98}, "barrier_from_below_eV": {"r²SCAN+rVV10": 0.19, "HSE06+rVV10": 0.06, "rev-vdW-DF2": 0.16, "RPBE": 0.17}, "binding_energy_eV": {"r²SCAN+rVV10": 4.42, "HSE06+rVV10": 3.77, "rev-vdW-DF2": 4.65, "RPBE": 3.83}, "top_over_the_free_atom_eV": {"r²SCAN+rVV10": -3.66, "HSE06+rVV10": -2.9, "rev-vdW-DF2": -3.77, "RPBE": -2.85}, "deepest_minimum_over_the_solid_metal_eV": {"r²SCAN+rVV10": 0.43}, "top_over_the_solid_metal_eV": {"r²SCAN+rVV10": 1.19}}, "agreement": {"barrier_from_above": "The 4 functionals span 0.22 eV (29% of r²SCAN+rVV10's value), and agree on the sign.", "binding_energy": "The 4 functionals span 0.88 eV (20% of r²SCAN+rVV10's value), and agree on the sign.", "top_over_the_free_atom": "The 4 functionals span 0.92 eV (25% of r²SCAN+rVV10's value), and agree on the sign."}, "rates": {"about": "log₁₀ of the passages a second of an atom at the upper landing, by Arrhenius's law with an assumed, and not calculated, attempt frequency of 10¹³ per second. It leaves out getting away on the far side, and the atom's leaving by easier ways.", "at_100_C": {"r²SCAN+rVV10": 2.7, "HSE06+rVV10": 1.2, "rev-vdW-DF2": 1.1, "RPBE": -0.2, "spread_in_decades": 3.0}, "at_400_C": {"r²SCAN+rVV10": 7.3, "HSE06+rVV10": 6.5, "rev-vdW-DF2": 6.4, "RPBE": 5.7, "spread_in_decades": 1.6}}, "landing_from_above": {"height_A": 1.45, "nearest_neighbours_A": {"Mo": [2.48, 2.48, 2.48]}, "guest_hirshfeld_moment_muB": 0.0, "guest_bader_charge_e": -0.17, "largest_move_of_a_sheet_atom_A": 0.16, "cell_moment_muB": {"r²SCAN+rVV10": 0.0, "HSE06+rVV10": 0.0, "rev-vdW-DF2": 0.0, "RPBE": 0.0}, "highest_filled_and_lowest_empty_level_from_the_upper_vacuum_eV": {"r²SCAN+rVV10": [-5.01, -4.17], "HSE06+rVV10": [-5.28, -4.0]}}, "landing_from_below": {"height_A": -0.63, "nearest_neighbours_A": {"Mo": [2.35, 2.36, 2.36], "Te": [2.47, 2.47, 2.48]}, "guest_hirshfeld_moment_muB": 0.0, "guest_bader_charge_e": -0.27, "largest_move_of_a_sheet_atom_A": 0.33, "cell_moment_muB": {"r²SCAN+rVV10": 0.0, "HSE06+rVV10": 0.0, "rev-vdW-DF2": 0.0, "RPBE": 0.0}, "highest_filled_and_lowest_empty_level_from_the_upper_vacuum_eV": {"r²SCAN+rVV10": [-5.04, -4.34], "HSE06+rVV10": [-5.31, -4.22]}}, "top_of_the_path": {"height_A": -0.1, "nearest_neighbours_A": {"Mo": [2.35, 2.35, 2.38], "Te": [2.61, 2.65, 2.65, 2.69, 2.7]}, "guest_hirshfeld_moment_muB": 0.0, "guest_bader_charge_e": -0.25, "largest_move_of_a_sheet_atom_A": 0.42, "cell_moment_muB": {"r²SCAN+rVV10": 0.0, "HSE06+rVV10": 2.0, "rev-vdW-DF2": 0.0, "RPBE": 0.0}, "highest_filled_and_lowest_empty_level_from_the_upper_vacuum_eV": {"r²SCAN+rVV10": [-4.79, -4.3], "HSE06+rVV10": [-5.15, -4.4]}, "energy_of_bending_the_sheet_alone_eV": 1.16}, "path": {"about": "From above to below, in r²SCAN+rVV10, without the finer mesh. Energies count from the landing from above, and the images' include the smearing's entropy.", "steps": [{"minimum_eV": 0.0, "height_A": 1.45, "nearest_neighbours_A": {"Mo": [2.48, 2.48, 2.48]}}, {"hop": "climbed", "top_eV": 0.14, "images_height_A": [1.45, 1.42, 1.35, 1.26, 1.11, 0.96], "images_eV": [0.0, 0.06, 0.14, 0.12, 0.08, 0.07], "images_cell_moment_muB": [0, 0, 0, 0, 0, 0]}, {"minimum_eV": 0.07, "height_A": 0.96, "nearest_neighbours_A": {"Mo": [2.26, 2.26, 2.82], "Te": [2.58, 2.59]}}, {"hop": "climbed", "top_eV": 0.77, "images_height_A": [0.96, 0.69, 0.33, -0.1, -0.63], "images_eV": [0.07, 0.12, 0.44, 0.78, 0.56], "images_cell_moment_muB": [0, 0, 0, 0, 0]}, {"minimum_eV": 0.56, "height_A": -0.63, "nearest_neighbours_A": {"Mo": [2.35, 2.36, 2.36], "Te": [2.47, 2.47, 2.48]}}], "crosses_this_far_from_the_axis_A": 2.0}, "structures": {"about": "Cartesian positions in Å, from r²SCAN+rVV10, of the guest and of 24 of the sheet's atoms about its way.", "cell": [[15.928, 3.065, 0.0], [-10.619, 12.261, 0.0], [0.0, 0.0, 18.0]], "empty": ["Mo -1.62 0.94 -0.09", "Te 0.00 0.00 -2.02", "Te -1.71 2.95 1.76", "Te -1.78 3.03 -1.82", "Mo 3.49 -2.02 -0.03", "Te 5.26 -3.04 1.79", "Te 5.30 -3.06 -1.78", "Mo 1.62 0.93 -0.09", "Te 3.41 0.00 1.76", "Te 3.51 0.03 -1.82", "Mo 0.00 4.03 -0.03", "Te 1.71 2.94 1.76", "Te 1.78 3.02 -1.81", "Mo 5.28 1.02 0.01", "Mo 3.53 4.06 0.02", "Mo -3.49 -2.02 -0.03", "Te -1.70 -2.95 1.76", "Te -1.73 -3.06 -1.82", "Te -3.40 0.01 1.76", "Te -3.51 0.03 -1.81", "Mo 1.75 -5.08 0.02", "Mo -0.01 -1.87 -0.09", "Te 1.69 -2.94 1.76", "Te 1.72 -3.06 -1.81"], "landing_from_above": ["Ni 0.01 0.01 1.36", "Mo -1.74 1.01 -0.08", "Te 0.00 0.00 -1.90", "Te -1.72 2.98 1.79", "Te -1.78 3.06 -1.85", "Mo 3.47 -2.00 -0.02", "Te 5.27 -3.04 1.77", "Te 5.30 -3.06 -1.75", "Mo 1.75 1.01 -0.09", "Te 3.44 0.00 1.79", "Te 3.55 0.01 -1.86", "Mo 0.00 4.00 -0.02", "Te 1.72 2.97 1.78", "Te 1.79 3.06 -1.85", "Mo 5.29 0.98 0.01", "Mo 3.50 4.08 0.01", "Mo -3.47 -2.00 -0.02", "Te -1.72 -2.98 1.79", "Te -1.76 -3.07 -1.85", "Te -3.44 0.00 1.79", "Te -3.54 0.02 -1.85", "Mo 1.79 -5.07 0.01", "Mo 0.00 -2.01 -0.08", "Te 1.71 -2.98 1.79", "Te 1.75 -3.07 -1.85"], "landing_from_below": ["Ni 1.77 -1.02 -0.76", "Mo -1.68 0.97 -0.09", "Te -0.08 0.04 -2.02", "Te -1.70 2.94 1.78", "Te -1.79 3.05 -1.80", "Mo 3.72 -2.15 -0.08", "Te 5.33 -3.07 1.86", "Te 5.43 -3.14 -1.86", "Mo 1.64 1.25 -0.15", "Te 3.41 0.01 1.61", "Te 3.64 0.09 -1.92", "Mo 0.01 4.05 -0.02", "Te 1.70 3.03 1.84", "Te 1.78 3.18 -1.92", "Mo 5.34 1.05 0.00", "Mo 3.50 4.07 0.02", "Mo -3.51 -2.04 -0.02", "Te -1.78 -3.00 1.84", "Te -1.87 -3.14 -1.92", "Te -3.40 0.00 1.78", "Te -3.55 0.02 -1.80", "Mo 1.76 -5.15 0.00", "Mo -0.27 -2.06 -0.15", "Te 1.69 -2.95 1.60", "Te 1.76 -3.20 -1.92"], "top_of_the_path": ["Ni 1.72 -1.00 -0.15", "Mo -1.74 1.00 -0.08", "Te -0.01 -0.01 -1.83", "Te -1.69 2.96 1.78", "Te -1.77 3.05 -1.83", "Mo 3.78 -2.18 -0.01", "Te 5.39 -3.11 1.89", "Te 5.42 -3.14 -1.87", "Mo 1.68 1.35 -0.08", "Te 3.43 0.02 1.67", "Te 3.55 0.02 -1.77", "Mo 0.02 4.06 -0.03", "Te 1.72 3.12 1.87", "Te 1.78 3.19 -1.94", "Mo 5.34 1.05 0.01", "Mo 3.50 4.09 0.01", "Mo -3.51 -2.05 -0.03", "Te -1.84 -3.05 1.86", "Te -1.89 -3.14 -1.95", "Te -3.42 -0.01 1.77", "Te -3.55 0.01 -1.83", "Mo 1.76 -5.14 0.02", "Mo -0.32 -2.16 -0.10", "Te 1.70 -2.98 1.66", "Te 1.77 -3.09 -1.78"]}, "run_times": ["relaxation with r²SCAN+rVV10 in our DFT code (3 atoms): 9 s on 8 vCPUs (AMD EPYC).", "starting structures, relaxed by the learned potential PET-MAD-S 1.6 (62 atoms): 33 s on 4 vCPUs (AMD EPYC).", "r²SCAN+rVV10 relaxations in our DFT code, with searches for lower electronic states, 24 runs (62 to 63 atoms): 121 to 1,289 s each on 16 vCPUs (AMD EPYC, Intel Xeon).", "a search for resting places and paths, by the learned potential PET-MAD-S 1.6 (63 atoms): 894 s on 8 vCPUs (AMD EPYC).", "r²SCAN+rVV10 climbing elastic band in our DFT code, with a search for lower electronic states at its top, 2 runs (63 atoms): 554 to 677 s each on 16 vCPUs (AMD EPYC).", "single points in our DFT code, with searches for lower electronic states, by r²SCAN+rVV10, rev-vdW-DF2, RPBE, 6 runs (1 to 63 atoms): 107 to 1,787 s each on 16 vCPUs (AMD EPYC, Intel Xeon, Intel Xeon Platinum 8488C).", "HSE06+rVV10 single point in our DFT code, started from r²SCAN+rVV10's, with searches for lower electronic states, 5 runs (1 to 63 atoms): 30 to 139 s each on one H200.", "single points in our DFT code, with searches for lower electronic states, by r²SCAN+rVV10 (62 atoms): 439 s on 16 vCPUs (AMD EPYC).", "r²SCAN+rVV10 relaxation of the solid metal in our DFT code (1 atoms): 8 s on 8 vCPUs (AMD EPYC)."]}